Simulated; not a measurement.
{"formula": "Sc6Ni5", "space_group": "Immm", "property": "surface energy and work function", "of": {"face": "(1 0 0)", "termination": "Sc6Ni5, with Sc6Ni5 at 2.19 Å beneath it as cut"}, "method": {"name": "r²SCAN on a slab", "program": "dft", "known_error": "In our r²SCAN tests, work functions were 0.2 eV too low on average and up to 0.7 (37 faces of 16 crystals), and five elements' mean surface energies within 21% of measurement; compounds' are untested."}, "notes": ["The slab has no spin, so any moment that Ni would take up at the face is left out.", "The surface stress is rough: in our test on one face of a metal, it went from 0.8 to 1.9 N/m with the mesh and the thickness.", "The slab is bare and stoichiometric. A learned potential (PET-OMat) chose its cut and starting positions, from which r²SCAN relaxed it. A reconstruction may have been missed, and no other thickness was tried."], "structure": {"cell": {"a": 4.388, "b": 6.329, "c": 13.263}, "sites": [["Sc", "4g", 0, 0.2523, 0], ["Sc", "8l", 0, 0.2463, 0.3356], ["Ni", "2b", 0, 0.5, 0.5], ["Ni", "4i", 0, 0, 0.1655], ["Ni", "4j", 0.5, 0, 0.3221]], "relaxed_in": "r²SCAN", "starting_structure": "a calculated one from the Alexandria database", "slab": {"atoms": 55, "thickness_A": 11.0, "surface_cell": {"a": 6.33, "b": 13.26, "gamma": 90.0}}}, "values": {"surface_energy_J_per_m2": 1.42, "work_function_eV": 3.55, "tensile_surface_stress_averaged_over_directions_N_per_m": 1.6, "outer_atoms_move_out_from_slab_middle_A": {"Sc": {"least": 0.0, "greatest": 0.13}, "Ni": {"least": -0.3, "greatest": -0.19}}}, "ground_state": {"method": "r²SCAN", "program": "dft", "energy_above_hull_meV_per_atom": 31, "magnetic_order": "none"}, "notes_on_the_results": {"notes": ["The cut breaks 23.8 Sc–Ni (2.70 to 2.72 Å), 14.3 Sc–Sc (3.09 to 3.16 Å) and 9.5 Ni–Ni (3.02 to 3.10 Å) bonds per nm², for the two new faces together."]}, "run_times": {"this_property": ["The learned potential PET-OMat, first guess at the structure, which DFT may not use (11 atoms): 8 s on 4 vCPUs (Intel Xeon).", "The learned potential PET-OMat, screening and relaxations of candidate slabs, 3 runs (at most 112 atoms): from 40 s (1 face) to 4.6 min (15 faces) on 16 vCPUs, summing to 6.2 min.", "r²SCAN relaxation in a fixed cell, 3 runs (cell with vacuum): from 30 s (22 atoms, 54 k-points, 4 steps) to 41 s (44 atoms, 27 k-points, 5 steps) on 16 vCPUs (AMD EPYC), summing to 1.8 min.", "r²SCAN single point, 4 runs: from 71 s (11 atoms, 1,350 k-points) to 3.6 min (22 atoms, 650 k-points) on 4 vCPUs, summing to 10 min.", "r²SCAN single point, 3 runs: from 47 s (22 atoms, 104 k-points, cell with vacuum) to 1.8 min (11 atoms, 1,170 k-points) on 16 vCPUs, summing to 3.4 min.", "r²SCAN relaxation in a fixed cell (55 atoms, 18 k-points, cell with vacuum, 5 steps): 2.0 min on 16 vCPUs (Intel Xeon).", "r²SCAN single point (55 atoms, 45 k-points, cell with vacuum): 64 s on 16 vCPUs (Intel Xeon).", "Together these used 4.6 vCPU-hours.", "These runs were for 4 cuts of its faces together."]}}